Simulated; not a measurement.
{"formula": "LaCo3SiB", "space_group": "P6/mmm", "property": "relaxed structure and formation energy", "method": {"name": "r²SCAN", "program": "dft", "known_error": "On magnetic metals in our tests, it missed measured formation enthalpies by 0.08 eV per atom and volumes by 2% on average. Its competing phases and elements may have used one too. Put on one zero, their energies agreed within 0.13 meV per atom in nine of ten, but about one magnetic run in fifty ended in another state."}, "notes": ["A learned potential took the relaxation's first steps, and DFT finished it. No distortion of lower symmetry was looked for, except any that an order of spins or orbitals brings, so the crystal may be unstable against one.", "The hull is built from a list of measured and predicted phases of these elements, in the same method. Most of those were relaxed by a learned potential and then loosely by DFT, which in a few left the potential's cell as it was.", "In our tests the cohesive energies of 22 transition metals missed by 0.4 eV per atom on average, and a compound carries its elements' errors in proportion.", "The states at the Fermi level are averaged over about 0.1 eV.", "A label such as La1 counts that element's sites, in the structure's order.", "Our list of phases has no other structure of this formula, so none was compared.", "r²SCAN puts the magnetic metals Cr, Fe and Co too low in energy beside many of their compounds, so one that has been made can seem unstable, most of all where that element is among its competing phases. In our tests, the formation energies of CoSb, Co₂P, Zr₂Co, HfCo₂, FeGe, FeSi and Cr₃Si lay about 0.1 to 0.2 eV per atom above measured ones, but those of Pt's alloys with Cr or Fe (CrPt₃, FePt, FePt₃ and Fe₃Pt) lay about as far below."], "caution": "Some of these results are doubtful; see the notes after them.", "structure": {"cell": {"a": 5.25, "c": 6.378}, "sites": [["La", "1a", 0, 0, 0], ["La", "1b", 0, 0, 0.5], ["Co", "6i", 0.5, 0, 0.2837], ["Si", "2c", "1/3", "2/3", 0], ["B", "2d", "1/3", "2/3", 0.5]], "relaxed_in": "r²SCAN", "before_relaxation": {"source": "a calculated one, made by putting other elements into a structure from the Materials Project or the Crystallography Open Database and relaxing it with the learned potential PET-OMat", "space_group": "P6/mmm", "cell": {"a": 5.263, "c": 6.458}, "sites": [["La", "1a", 0, 0, 0], ["La", "1b", 0, 0, 0.5], ["Co", "6i", 0.5, 0, 0.2858], ["Si", "2c", "1/3", "2/3", 0], ["B", "2d", "1/3", "2/3", 0.5]]}}, "values": {"formation_energy_eV_per_atom": -0.4, "energy_above_hull_meV_per_atom": 55, "cohesive_energy_eV_per_atom": 5.23, "band_gap_eV": 0.0, "states_at_fermi_level_per_eV_per_atom": 0.33, "unenhanced_sommerfeld_coefficient_mJ_per_K2_per_mol_of_atoms": 0.77, "density_g_per_cm3": 7.74, "volume_Å3_per_atom": 12.69, "magnetic_order": "antiferromagnetic", "kind_of_order_is_decided_in_this_method": true, "net_moment_μB_per_formula_unit": 0.0, "dimensions_of_bonding": 3, "is_polar": false, "nearest_neighbours_Å": {"Co–B": 2.05, "Co–Si": 2.36, "La–Co": 2.97, "La–Si": 3.03}, "neighbours": {"La1": "6 Si at 3.03 Å, 12 Co at 3.19 Å and 2 La at 3.19 Å", "La2": "12 Co at 2.97 Å, 6 B at 3.03 Å and 2 La at 3.19 Å", "Co": "2 B at 2.05 Å (95° apart), 2 Si at 2.36 Å, 5 Co (4 at 2.62 and 1 at 2.76 Å) and 4 La (2 at 2.97 and 2 at 3.19 Å)", "Si": "6 Co at 2.36 Å, 3 La at 3.03 Å and 3 Si at 3.03 Å", "B": "6 Co at 2.05 Å and 3 La at 3.03 Å [BCo₆La₃ tricapped trigonal prism]"}, "lowest_mixture_of_other_formulas": [{"formula": "LaCo2B2", "space_group": "I4/mmm", "share_of_atoms": 0.417, "formation_energy_eV_per_atom": -0.437, "structure_is_from": "the Materials Project"}, {"formula": "LaCo2Si2", "space_group": "I4/mmm", "share_of_atoms": 0.417, "formation_energy_eV_per_atom": -0.653, "structure_is_from": "the Materials Project"}, {"formula": "Co", "share_of_atoms": 0.167}], "energy_above_that_mixture_meV_per_atom": 55}, "notes_on_the_results": {"notes": ["The formation energy is relative to double hcp La, ferromagnetic fcc Co (lower in r²SCAN than its usual form), diamond Si and α-rhombohedral B.", "DFT often gives a metal weak moments that the real one lacks, so this one's may not be real."]}, "run_times": {"relaxation_and_ground_state": ["r²SCAN single point, 5 runs (12 atoms): from 13 s (100 k-points, spin-polarised) to 52 s (384 k-points, spin-polarised, light settings) on 4 vCPUs (AMD EPYC), summing to 2.3 min.", "r²SCAN single point, 9 runs (spin-polarised): from 13 s (24 atoms, 192 k-points, light settings) to 40 s (12 atoms, 384 k-points, light settings) on 16 vCPUs (AMD EPYC), summing to 3.5 min.", "r²SCAN relaxation, 2 runs (12 atoms, 294 k-points, spin-polarised, 7 steps): 18 to 21 s each on 16 vCPUs (AMD EPYC).", "r²SCAN single point with band energies (24 atoms, 400 k-points, bands at 104 k-points, spin-polarised): 51 s on 16 vCPUs (AMD EPYC).", "Together these used 90 vCPU-minutes."]}}